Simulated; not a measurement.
{"formula": "Ba2Ti11O24", "space_group": "P1", "property": "band gap", "method": {"name": "HSE06, without phonons or spin–orbit coupling, but for the values that name the coupling", "program": "dft"}, "notes": ["Whether the gap is direct is left open, since the calculated cell is nearly 3 copies of a smaller one, whose bands it folds together."], "structure": {"cell": {"a": 7.144, "b": 7.418, "c": 8.898, "alpha": 77.91, "beta": 77.63, "gamma": 84.85}, "sites": [["Ba", "1a", -0.0036, -0.0166, 0.0109], ["Ba", "1a", 0.0157, 0.0104, 0.4391], ["Ti", "1a", 0.2054, 0.5427, 0.7561], ["Ti", "1a", 0.2117, 0.541, 0.4204], ["Ti", "1a", 0.2197, 0.5194, 0.0925], ["Ti", "1a", 0.5, 0.1664, 0.9462], ["Ti", "1a", 0.4989, 0.1859, 0.6048], ["Ti", "1a", 0.5209, 0.1694, 0.2651], ["Ti", "1a", 0.5349, 0.8195, 0.4817], ["Ti", "1a", 0.5348, 0.8181, 0.8375], ["Ti", "1a", 0.8258, 0.4906, 0.3245], ["Ti", "1a", 0.8278, 0.4848, 0.004], ["Ti", "1a", 0.8415, 0.4577, 0.6691], ["O", "1a", 0.0464, 0.641, 0.931], ["O", "1a", 0.0474, 0.6461, 0.603], ["O", "1a", 0.0544, 0.6497, 0.2641], ["O", "1a", 0.3218, 0.3952, 0.5963], ["O", "1a", 0.3264, 0.395, 0.9247], ["O", "1a", 0.3398, 0.4068, 0.2626], ["O", "1a", 0.3632, 0.0905, 0.1489], ["O", "1a", 0.3655, 0.0658, 0.8159], ["O", "1a", 0.3735, 0.0702, 0.4731], ["O", "1a", 0.3507, 0.7287, 0.0121], ["O", "1a", 0.3564, 0.7392, 0.3896], ["O", "1a", 0.3777, 0.7274, 0.6969], ["O", "1a", 0.6486, 0.2859, 0.7236], ["O", "1a", 0.6595, 0.2865, 0.4011], ["O", "1a", 0.6694, 0.2695, 0.0569], ["O", "1a", 0.6514, 0.9482, 0.6178], ["O", "1a", 0.6678, 0.9567, 0.9271], ["O", "1a", 0.6882, 0.9641, 0.2993], ["O", "1a", 0.7062, 0.6075, 0.8319], ["O", "1a", 0.7131, 0.618, 0.4952], ["O", "1a", 0.7141, 0.6061, 0.1613], ["O", "1a", 0.9808, 0.3551, 0.8253], ["O", "1a", 0.9846, 0.3567, 0.1634], ["O", "1a", 0.9841, 0.3625, 0.4936]], "relaxed_in": "r²SCAN", "starting_structure": "a calculated one from the Materials Project"}, "values": {"band_gap_eV": 4.36, "gap_type": null, "least_direct_gap_eV": null, "band_gap_with_spin_orbit_eV": 4.36}, "ground_state": {"method": "r²SCAN", "program": "dft", "energy_above_hull_meV_per_atom": 29, "band_gap_eV": 3.16, "magnetic_order": "none"}, "notes_on_the_results": {"notes": ["Spin–orbit coupling doesn't change the gap in r²SCAN on this structure, and so is taken not to change HSE06's."], "on_the_method": {"known_error": "In our tests on 35 oxides of early transition metals to which it gave over 4 eV, HSE06's gap was always wider than the measured one, mostly an edge of absorption, by 1.0 eV on average."}}, "run_times": {"this_property": ["HSE06 single point with band energies (37 atoms, 18 k-points, bands at 9 k-points): 2.4 min on 16 vCPUs (AMD EPYC).", "r²SCAN+SOC single point with band energies (37 atoms, 24 k-points, with a search for the band edges over many further k-points): 3.2 min on 16 vCPUs (AMD EPYC).", "Together these used 90 vCPU-minutes.", "Of these, the runs added for a study of the band edges with spin–orbit coupling (methods run: r²SCAN+SOC) used 51 vCPU-minutes.", "A calculation may also rest on runs that weren't added for it."]}}